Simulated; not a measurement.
{"formula": "NaBrO3", "space_group": "P2_13", "property": "the electronic and static permittivities, Born charges and optical vibrations at Γ", "method": {"name": "the dielectric response, starting from the crystal as relaxed in r²SCAN", "program": "our DFT code", "run_in": "r²SCAN", "as_run": ["Our DFT code calculated the response to a field and the vibrations at Γ by perturbation theory in r²SCAN, for the relaxed crystal."], "by_quantity": ["birefringence: r²SCAN, of the electrons alone, at long wavelengths; in size", "refractive index: r²SCAN, of the electrons alone, at long wavelengths"], "in_general": "Perturbation theory gives the electronic permittivity and, except in most magnets, the Born charges. Where it can't take the ground state's functional, another stands in. Harmonic vibrations give the ions' part. Against measurements, r²SCAN's electronic permittivity was typically 5% off (HSE06's 2%), at worst 31% high or 66% low, and the top frequency 3%. Across 120 crystals, r²SCAN's static permittivity was typically 4% off below 20, and 21% above. Our DFT code gives the electrons' response and force constants. A repeat uses VASP. Our own scripts take slopes where runs give only forces or Berry phases, impose symmetry and sum rules, find the modes, and apply Gonze and Lee's formulas."}, "notes": ["Our DFT code calculated the response to a field and the vibrations at Γ by perturbation theory in r²SCAN, for the relaxed crystal."], "values": {"electronic_permittivity": 2.67, "static_permittivity": 5.8, "refractive_index": 1.634, "birefringence": 0, "lowest_optical_vibration_at_Γ_in_cm⁻¹": 68, "highest_vibration_at_Γ_without_the_longitudinal_shift_in_cm⁻¹": 825, "highest_vibration_at_Γ_with_the_longitudinal_shift_in_cm⁻¹": 844}, "structure": {"cell": {"a": 6.671}, "sites": [["Na", "4a", 0.0773, 0.0773, 0.0773], ["Br", "4a", 0.4038, 0.4038, 0.4038], ["O", "12b", 0.0056, 0.2147, 0.4017]], "relaxed_in": "r²SCAN", "starting_structure": "a measured one from the Crystallography Open Database"}, "notes_on_the_results": {"notes": ["Electronic permittivity ε∞, with the ions held: 2.67. Well below the gap and above the vibrations, the mean gives a refractive index of 1.634.", "Born charges in e, as means over directions: Na +1.16, Br +2.55 (principal values +1.99, +2.83 and +2.83), O −1.24 (principal values −2.06, −0.85 and −0.80).", "Static permittivity, with the ions free and the cell held: 5.80. Of the 3.13 that the ions add to the mean, 0.82 comes from the vibration at 158 cm⁻¹ (kinetic energy 54% Na and 40% O), 0.58 from that at 80 cm⁻¹ (46% Br, 34% O and 20% Na) and 0.47 from that at 138 cm⁻¹ (65% O and 31% Na). The polar vibrations' mean frequency, weighted by what each adds and taken over inverse squares, is 136 cm⁻¹.", "Optical vibrations at Γ, without the longitudinal shift, run from 68 to 825 cm⁻¹, and number 57. The lowest one's kinetic energy is 47% Br, 38% O and 15% Na, and the highest one's 86% O and 14% Br. With the field that a long polar wave brings, the highest frequency in any direction is 844 cm⁻¹, and that vibration's kinetic energy is 80% O and 20% Br."]}, "run_times": {"this_calculation": ["Our DFT code, r²SCAN DFPT Γ-point phonons, permittivity and Born charges with their ground state (20 atoms, 32 k-points, 32-point k-mesh for the field's response in a reduced basis): 2.1 min on 16 vCPUs (AMD EPYC)."]}}